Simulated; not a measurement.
{"material": "amorphous Al₅₆Si₃₀La₁₄ oxide", "family": "amorphous high-κ oxides", "design": {"base": "Al", "second": "Si", "second_percent": 30, "third": "La", "third_percent": 14, "fourth": null, "fourth_percent": 0, "nitrogen": 0}, "nominal_atomic_percent": {"Al": 21.13, "La": 5.28, "O": 62.26, "Si": 11.32}, "method": "One cell of this glass, which learned potentials quenched from the melt and DFT then relaxed. One cell's values scatter about the glass's. Springs kept the hot anions from pairing. So fast a quench leaves more disorder than a real glass has, and the composition may really crystallise or unmix. VASP then calculated the cells in r²SCAN+rVV10 at one k-point, without spin. A learned potential proposes how the ions follow a strain or a field, and directions in which it slides are pinned. That can leave one cell's modulus a fifth too high. The moduli are Voigt's averages, an upper bound. Neighbours are counted within 1.32 times the cation's usual distance to its three nearest anions, and their means are over the cations. The mean bond length averages each kind of bond's median. The formation energy is from the elements' crystals and molecules, with no correction. The electrons' responses are plain r²SCAN's. The spectrum is of independent electrons on a finer mesh, with the empty bands raised by HSE06's shift. Tauc's line is fitted where α is 30,000 to 200,000 per cm, and no gap is given where it ends well below the cells' lowest transitions. The index is at 633 nm, from ε∞ in a finite field, with that spectrum's dispersion.", "check_against_measurements": {"summary": "Against measurements on dense films and bulk glasses of oxides and oxynitrides, this method's mean error, and its root-mean-square error in a change, were: density 1% low and 5% (45 cases); Young's modulus 18% low and 21% (29 cases); index 1% high and 3% (34 cases); dielectric constant κ 3% low and 37% (76 cases); Tauc gap 13% low and 23% (31 cases, and 1 with no value). Over amorphous materials of all sorts, they were 1% high and 2% for 50 bond lengths, and 1% high and 13% for 53 coordination numbers. No formation energy or thermal conductivity was compared.", "properties": {"density": {"bar": "met", "least_change_taken_as_resolved": "12%"}, "Young's modulus": {"bar": "missed, with an error in a change of 21% (23% among films), against a bar of 11% and 64% for predicting no change", "least_change_taken_as_resolved": "26%"}, "refractive index": {"bar": "missed, with an error in a change of 4.1% among films, against a bar of 3.5% and 19% for predicting no change", "least_change_taken_as_resolved": "7%"}, "dielectric constant κ": {"bar": "missed, with an error in a change of 37% (45% among films), against a bar of 15% and 90% for predicting no change", "least_change_taken_as_resolved": "57%"}, "Tauc gap": {"bar": "missed, with an error in a change of 23%, against a bar of 9% and 39% for predicting no change", "least_change_taken_as_resolved": "26%"}, "mean bond length": {"bar": "missed, with an error in a change of 2.7% among films, against a bar of 2% and 22% for predicting no change", "least_change_taken_as_resolved": "4%"}, "mean coordination number": {"bar": "missed, with an error in a change of 13% (15% among films), against a bar of 10% and 69% for predicting no change", "least_change_taken_as_resolved": "17%"}}}, "atoms_in_the_cell": {"Al": 21, "La": 5, "O": 61, "Si": 11}, "density_g_per_cm3": 3.561, "youngs_modulus_gpa": 94.53, "mean_coordination": 4.811, "mean_bond_length_angstrom": 1.939, "formation_energy_ev_per_atom": -3.223, "bulk_modulus_gpa": 89.626, "shear_modulus_gpa": 35.693, "failures": [], "structure_from_the_learned_potential": {"cubic_cell_side_angstrom": 10.584, "positions_angstrom": {"Al": [[7.56, 9.179, 7.239], [10.039, 0.004, 8.216], [4.362, 3.282, 4.854], [4.647, 7.076, 8.011], [1.789, 4.356, 0.499], [8.161, 6.724, 5.07], [7.433, 3.612, 5.885], [9.7, 7.803, 7.748], [8.413, 9.356, 10.296], [3.984, 3.645, 7.807], [0.855, 2.661, 7.114], [4.148, 0.91, 7.157], [8.983, 4.902, 7.658], [0.412, 3.534, 3.362], [2.568, 6.843, 9.762], [3.117, 2.617, 2.517], [5.158, 5.783, 5.671], [5.555, 8.493, 5.128], [2.817, 0.702, 4.34], [7.549, 0.399, 4.636], [1.195, 5.188, 7.751]], "La": [[7.005, 2.828, 2.667], [4.998, 10.396, 1.661], [2.234, 8.696, 6.392], [7.355, 1.927, 9.181], [0.285, 0.232, 1.358]], "O": [[4.763, 2.953, 3.118], [5.203, 3.496, 9.164], [2.26, 3.786, 7.13], [1.782, 6.264, 6.352], [3.283, 2.011, 8.553], [2.883, 10.336, 7.959], [4.401, 9.485, 10.23], [4.482, 7.566, 6.185], [5.934, 8.469, 8.181], [8.456, 5.15, 5.871], [8.474, 8.438, 8.824], [8.693, 8.952, 1.391], [6.709, 9.716, 5.665], [2.073, 6.06, 1.156], [5.728, 2.001, 0.627], [10.328, 6.249, 7.898], [9.482, 3.958, 2.541], [0.146, 1.749, 3.322], [8.542, 7.888, 6.379], [2.557, 6.99, 4.009], [7.616, 2.16, 4.928], [0.921, 4.758, 4.47], [0.264, 7.945, 2.262], [1.339, 8.017, 10.366], [9.227, 10.491, 4.489], [1.697, 3.603, 2.196], [4.665, 6.692, 2.156], [8.386, 0.188, 7.586], [0.776, 1.263, 8.263], [4.386, 6.566, 10.038], [6.694, 0.51, 3.09], [4.597, 8.755, 3.668], [1.296, 10.407, 4.632], [8.053, 5.726, 8.934], [0.033, 1.83, 5.86], [9.692, 10.513, 9.949], [0.161, 3.779, 0.115], [3.308, 3.2, 0.588], [3.007, 7.595, 8.276], [6.849, 10.135, 10.172], [9.263, 6.487, 0.799], [5.438, 4.56, 0.97], [8.688, 7.076, 3.442], [3.048, 0.798, 2.556], [10.442, 3.907, 7.734], [2.734, 8.481, 1.94], [3.86, 0.036, 5.589], [5.549, 0.44, 8.182], [1.938, 0.585, 10.515], [6.777, 6.665, 0.5], [7.815, 3.414, 7.573], [8.933, 1.937, 0.937], [4.619, 2.544, 6.491], [6.406, 6.909, 4.937], [2.769, 2.452, 4.444], [4.774, 5.374, 7.398], [5.987, 4.259, 5.109], [8.07, 4.215, 0.396], [2.037, 5.189, 9.37], [0.196, 9.164, 7.514], [3.67, 4.983, 4.909]], "Si": [[2.244, 0.843, 8.986], [9.449, 3.473, 0.976], [2.161, 5.636, 4.925], [5.56, 9.733, 9.198], [1.501, 7.573, 1.302], [8.055, 5.809, 10.508], [4.854, 3.279, 0.124], [9.256, 7.567, 2.047], [5.262, 6.153, 0.749], [3.646, 7.633, 2.982], [10.544, 0.796, 4.648]]}}, "structure_relaxed_by_dft": {"cubic_cell_side_angstrom": 10.589, "positions_angstrom": {"Al": [[7.565, 9.19, 7.242], [10.05, 0.012, 8.204], [4.361, 3.281, 4.857], [4.653, 7.07, 8.018], [1.786, 4.359, 0.497], [8.166, 6.724, 5.071], [7.44, 3.61, 5.894], [9.701, 7.802, 7.752], [8.423, 9.367, 10.297], [3.995, 3.65, 7.809], [0.865, 2.666, 7.114], [4.156, 0.91, 7.165], [8.992, 4.903, 7.66], [0.4, 3.538, 3.368], [2.571, 6.85, 9.765], [3.104, 2.625, 2.52], [5.168, 5.784, 5.671], [5.564, 8.492, 5.13], [2.815, 0.707, 4.351], [7.548, 0.397, 4.643], [1.197, 5.192, 7.758]], "La": [[6.999, 2.828, 2.672], [4.978, 10.408, 1.664], [2.244, 8.704, 6.399], [7.365, 1.917, 9.194], [0.267, 0.26, 1.347]], "O": [[4.751, 2.962, 3.118], [5.204, 3.501, 9.166], [2.269, 3.791, 7.139], [1.78, 6.27, 6.359], [3.296, 2.01, 8.555], [2.895, 10.339, 7.972], [4.4, 9.474, 10.244], [4.492, 7.563, 6.187], [5.939, 8.464, 8.189], [8.46, 5.151, 5.875], [8.481, 8.452, 8.825], [8.718, 8.96, 1.384], [6.71, 9.719, 5.67], [2.073, 6.056, 1.164], [5.718, 1.994, 0.629], [10.335, 6.253, 7.903], [9.481, 3.965, 2.54], [0.131, 1.753, 3.327], [8.535, 7.883, 6.384], [2.571, 6.991, 4.014], [7.624, 2.158, 4.935], [0.926, 4.76, 4.471], [0.275, 7.945, 2.275], [1.343, 8.022, 10.376], [9.226, 10.49, 4.504], [1.681, 3.602, 2.195], [4.681, 6.7, 2.158], [8.39, 0.194, 7.585], [0.786, 1.264, 8.26], [4.385, 6.562, 10.044], [6.698, 0.51, 3.094], [4.608, 8.763, 3.673], [1.294, 10.42, 4.637], [8.058, 5.738, 8.924], [0.031, 1.83, 5.87], [9.691, 10.536, 9.939], [0.159, 3.765, 0.111], [3.303, 3.213, 0.586], [3.014, 7.591, 8.276], [6.849, 10.127, 10.183], [9.274, 6.494, 0.789], [5.449, 4.56, 0.972], [8.694, 7.073, 3.439], [3.035, 0.805, 2.567], [10.451, 3.908, 7.729], [2.748, 8.48, 1.942], [3.855, 0.044, 5.6], [5.554, 0.429, 8.192], [1.94, 0.604, 10.526], [6.784, 6.678, 0.492], [7.826, 3.413, 7.582], [8.911, 1.944, 0.937], [4.627, 2.542, 6.492], [6.411, 6.907, 4.928], [2.761, 2.459, 4.454], [4.786, 5.372, 7.398], [5.993, 4.254, 5.112], [8.072, 4.227, 0.386], [2.029, 5.195, 9.38], [0.193, 9.167, 7.511], [3.678, 4.982, 4.921]], "Si": [[2.251, 0.847, 8.993], [9.445, 3.479, 0.972], [2.167, 5.639, 4.934], [5.56, 9.727, 9.209], [1.509, 7.574, 1.309], [8.062, 5.821, 10.5], [4.853, 3.283, 0.123], [9.271, 7.571, 2.044], [5.271, 6.154, 0.748], [3.658, 7.637, 2.989], [10.542, 0.796, 4.656]]}}, "run_times": ["melt and quench on the learned potential PET-MAD-S 1.6, 6 runs (98 to 101 atoms): 3,448 to 4,534 s each on 4 vCPUs (AMD EPYC, Intel Xeon).", "r²SCAN+rVV10 relaxation in VASP, 6 runs (98 to 101 atoms): 207 to 1,031 s each on 16 vCPUs (AMD EPYC, Intel Xeon).", "r²SCAN response to a field in VASP, 4 runs (98 to 101 atoms): 802 to 1,824 s each on 16 vCPUs (AMD EPYC, Intel Xeon).", "r²SCAN+rVV10 force constants in VASP, 4 runs (98 to 101 atoms): 414 to 833 s each on 16 vCPUs (AMD EPYC, Intel Xeon).", "r²SCAN+rVV10 elastic constants in VASP, 6 runs (98 to 101 atoms): 696 to 1,156 s each on 16 vCPUs (AMD EPYC, Intel Xeon).", "HSE06 levels in VASP, 4 runs (98 to 101 atoms): 140 to 191 s each on 16 vCPUs (AMD EPYC, Intel Xeon).", "r²SCAN optical spectrum in VASP, 4 runs (98 to 101 atoms): 514 to 1,035 s each on 16 vCPUs (AMD EPYC, Intel Xeon)."]}